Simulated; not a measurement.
{"formula": "Zr3NbSb", "space_group": "C2/m", "property": "plasma frequency and Fermi velocity", "method": {"name": "r²SCAN", "program": "The DFT code and BoltzTraP2 26.3.1", "known_error": "In our tests on 28 metals, its plasma frequencies missed the measured ones by 13% in the median and were mostly too high, most of all in the magnets Fe and FeSn, at 1.7 and 2.6 times the measured."}, "notes": ["BoltzTraP2 interpolated the bands from 262 irreducible k-points. The sums over the Fermi surface are at 300 K, without spin–orbit coupling. The plasma frequency is Drude's, unscreened. All electrons are taken to have one mean free path λ, which isn't calculated. Correlations that make electrons heavier are left out."], "structure": {"cell": {"a": 16.406, "b": 3.66, "c": 7.409, "beta": 103.11}, "sites": [["Zr", "4i", 0.0975, 0, 0.0404], ["Zr", "4i", 0.0979, 0, 0.5564], ["Zr", "4i", 0.295, 0, 0.6628], ["Nb", "4i", 0.2998, 0, 0.135], ["Sb", "4i", 0.4963, 0, 0.7479]], "relaxed_in": "r²SCAN", "starting_structure": "a calculated one from the Alexandria database"}, "values": {"plasma_frequency_eV": 2.54, "rms_fermi_velocity_1e5_m_per_s": 2.33, "resistivity_times_mean_free_path_1e-16_ohm_m2": 19.1, "lowest_plasma_frequency_eV": 1.97, "highest_plasma_frequency_eV": 3.21, "resistivity_times_mean_free_path_along_best_axis_1e-16_ohm_m2": 13.1, "resistivity_times_mean_free_path_along_worst_axis_1e-16_ohm_m2": 28.7}, "ground_state": {"method": "r²SCAN", "program": "dft", "energy_above_hull_meV_per_atom": 111, "magnetic_order": "none"}, "notes_on_the_results": {"notes": ["The plasma frequency is 3.21 eV along b, 2.29 at 3° from [10−1] and 1.97 at 25° from the normal to the ab plane, with a root mean square of 2.54. On their own k-mesh, these sums have 0.99 states per eV and atom at the Fermi level.", "The resistivity times λ is 13.1 × 10⁻¹⁶ Ω m² along b, 21.7 at 7° from [10−1] and 28.7 at 29° from the normal to the ab plane, with a harmonic mean of 19.1."]}, "run_times": {"this_property": ["r²SCAN single point with band energies, 3 runs (10 atoms, 240 k-points): from 11 s (bands at 262 k-points) to 16 s (bands at 112 k-points) on 16 vCPUs, summing to 39 s.", "BoltzTraP2, band interpolation and Boltzmann transport, 2 runs (10 atoms): 3 s (6 bands, 112 irreducible k-points) and 3 s (8 bands, 262 irreducible k-points) on 4 vCPUs (AMD EPYC).", "Together these used 11 vCPU-minutes."]}}